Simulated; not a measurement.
{"formula": "Ba5In4Te4S7", "space_group": "Imm2", "property": "relaxed structure and ground state", "method": {"name": "PBE", "program": "dft", "in_general": "The crystal is relaxed with density functional theory in a plane-wave PAW code, using PBE, a GGA functional, with spin. DFT starts from a learned potential's guess (PET-MAD or PET-OMat) where that lies near the starting structure, and from the starting structure too where the guess goes far. A few collinear magnetic orders are tried wherever a moment survives, and the relaxation keeps the starting symmetry unless such an order lowers it. All this is at 0 K, for perfectly ordered crystals, without zero-point energy, spin–orbit coupling, a Hubbard U or long-range dispersion forces.", "caveats": ["Spin–orbit coupling, which is left out, may narrow this gap. In our tests on 257 tellurides, pooled over methods from PBE and r²SCAN to hybrids and G₀W₀, it took 0.2 eV off the gap in the median, and up to 0.6."]}, "values": {"volume_Å3_per_atom": 32.78, "density_g_per_cm3": 4.76, "formation_energy_eV_per_atom": -1.321, "band_gap_eV": 1.23, "least_direct_gap_eV": 1.23, "magnetic_order": "none"}, "structure": {"cell": {"a": 4.422, "b": 39.708, "c": 7.468}, "sites": [["Ba", "2a", 0, 0, 0], ["Ba", "4d", 0, 0.1135, 0.1485], ["Ba", "4d", 0, 0.1832, 0.6473], ["In", "4d", 0, 0.302, 0.6219], ["In", "4d", 0, 0.4464, 0.0058], ["Te", "4d", 0, 0.0892, 0.645], ["Te", "4d", 0, 0.2404, 0.0458], ["S", "2b", 0, 0.5, 0.1833], ["S", "4d", 0, 0.3411, 0.877], ["S", "4d", 0, 0.3481, 0.3947], ["S", "4d", 0, 0.4478, 0.6723]], "relaxed_in": "PBE", "starting_structure": "a measured one from the Crystallography Open Database", "before_relaxation": {"space_group": "Imm2", "cell": {"a": 4.376, "b": 39.11, "c": 7.345}, "sites": [["Ba", "2a", 0, 0, 0], ["Ba", "4d", 0, 0.1141, 0.1521], ["Ba", "4d", 0, 0.1851, 0.652], ["In", "4d", 0, 0.3017, 0.6329], ["In", "4d", 0, 0.4457, 0.0138], ["Te", "4d", 0, 0.0891, 0.6554], ["Te", "4d", 0, 0.2405, 0.0737], ["S", "2b", 0, 0.5, 0.1836], ["S", "4d", 0, 0.3414, 0.8857], ["S", "4d", 0, 0.3464, 0.3995], ["S", "4d", 0, 0.4477, 0.6741]]}}, "measured": ["Measured at an unlisted temperature: a = 4.376 Å, b = 39.110 Å and c = 7.345 Å (Tan et al., Dalton Transactions, 2015; COD 7034476). The relaxed volume is 4.3% larger. In the measured cell, the relaxed fractional coordinates put every atom within 0.15 Å of its measured place."], "notes_on_the_results": {"notes": ["Relaxed Ba₅In₄Te₄S₇: space group Imm2, 20 atoms in the primitive cell, 32.78 Å³ per atom, 4.76 g/cm³", "Neighbours: Ba1 has 6 S (2 at 3.24 and 4 at 3.29 Å) [BaS₆ trigonal prism]. Ba2 has 6 S (4 at 3.29 and 2 at 3.33 Å) and 2 Te at 3.83 and 3.88 Å. Ba3 has 4 S (2 at 3.14 and 2 at 3.15 Å) and 4 Te (1 at 3.73, 1 at 3.74 and 2 at 3.83 Å). In1 has 2 S at 2.46 and 2.50 Å (94° apart) and 2 Te at 2.83 Å [InS₂Te₂, with angles of 94, 103, 107 and 122°]. In2 has 2 S at 2.49 and 2.51 Å (121° apart) and 2 Te at 2.82 Å [InS₂Te₂ tetrahedron, angles 103 to 121°]. Te1 and Te2 have 2 In at 2.82 to 2.83 Å (103° apart) and 3 Ba at 3.73 to 3.88 Å. S1 has 2 In at 2.51 Å (116° apart) and 2 Ba at 3.24 Å. S2, S3 and S4 have 1 In at 2.46 to 2.50 Å and 4 Ba at 3.14 to 3.33 Å.", "Formation energy: −1.321 eV per atom, from bcc Ba (space group Im-3m), tetragonal In (space group I4/mmm), trigonal Te (space group P3_121) and orthorhombic S₈ (space group Fddd).", "Magnetism: no moments survive from a start with parallel spins.", "Band gap (PBE): 1.23 eV, direct, at Γ. The valence bands are as high at the zone-boundary point k = (0, 1, 0), to within 0.01 eV. Spin–orbit coupling, which is left out, may narrow this gap. In our tests on 257 tellurides, pooled over methods from PBE and r²SCAN to hybrids and G₀W₀, it took 0.2 eV off the gap in the median, and up to 0.6. Here k is in the reciprocal axes of the conventional cell."]}, "run_times": {"this_calculation": ["PBE single point, 2 runs (20 atoms): 35 s (15 k-points, spin-polarised) and 46 s (80 k-points) on 4 vCPUs (Intel Xeon).", "PBE relaxation (20 atoms, 15 k-points, 6 steps): 42 s on 4 vCPUs (Intel Xeon).", "PBE single point with band energies (20 atoms, 15 k-points, bands at 38 k-points): 23 s on 16 vCPUs (AMD EPYC).", "PBE single point with band energies (20 atoms, 15 k-points, bands at 8 k-points): 22 s on 4 vCPUs (Intel Xeon).", "Together these used 16 vCPU-minutes."]}}